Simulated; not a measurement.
{"formula": "La2O2(SO4)", "space_group": "C2/c", "property": "vacancy", "of": {"defect": "S vacancy", "charge": 0}, "method": {"name": "r²SCAN supercell, relaxed in a fixed cell", "program": "dft", "known_error": "In 25 pure metals the vacancy's energy was 0.3 eV from the measured one on average and up to 1.1 eV off, and five vacancies other than O's in compounds with a gap were 0.2 to 1.1 eV too low; no alloy or metallic compound was checked, and of magnetic compounds only two oxides, whose O vacancies were 0.3 and 0.9 eV too high."}, "notes": ["It is in a supercell of 108 atoms that repeats every 11.3 Å.", "In the compound the chemical potential of S is at most its element's, and wherever it is lower, the vacancy costs less by as much.", "Only the neutral defect was calculated, though in a crystal with a gap a charged one may cost less.", "The remaining notes are on the crystal's structure and ground state.", "The gap in r²SCAN is typically 20 to 30% too narrow, by our tests."], "caution": "Some of these results are doubtful; see the notes after them.", "structure": {"cell": {"a": 14.409, "b": 4.288, "c": 8.389, "beta": 107.05}, "sites": [["La", "8f", 0.1673, 0.0057, 0.0836], ["S", "4e", 0, 0.442, 0.25], ["O", "8f", 0.001, 0.2387, 0.3941], ["O", "8f", 0.0888, 0.3657, 0.7931], ["O", "8f", 0.2473, 0.4869, 0.6236]], "relaxed_in": "r²SCAN", "starting_structure": "a calculated one from the Materials Project"}, "values": {"formation_energy_with_its_atom_put_in_its_element_eV": 8.98, "element_as": "orthorhombic S₈ (space group Fddd)", "change_of_net_moment_muB": 0.0}, "ground_state": {"method": "r²SCAN", "program": "dft", "energy_above_hull_meV_per_atom": 0, "magnetic_order": "none"}, "notes_on_the_results": {"notes": ["With no atom moved, it would take 18.13 eV in a run without spin, and perhaps far less with spin.", "Relaxing moves the nearest atoms: 4 O by 0.12 to 0.25 Å inwards. That counts only the distance from the site, and the whole move is up to 1.72 Å. The distances that shorten by 0.4 Å or more, to under 3.6 Å, are 2 O–O from 2.41 to 1.33 Å, 2 La–O from 4.16 to 2.76 Å, 2 La–O from 4.89 to 3.57 Å, 2 O–O from 3.82 to 2.85 Å, 2 O–O from 4.87 to 3.17 Å, 2 O–O from 3.73 to 3.19 Å and 2 more, which may include new bonds.", "The crystal's gap in r²SCAN is 5.29 eV, and the vacancy leaves 2.0 electrons in it, about 0.6 eV above the valence band, and 2.0 electrons in it, about 1.1 eV above the valence band, and 2.0 electrons in it, about 1.7 eV above the valence band, and 2.0 empty states in it, about 2.9 eV above the valence band.", "A learned potential (PET-OMat) gave DFT its first guess. It also pushed the atoms around this vacancy to look for other minima, and the lowest that it reached in that way led DFT to a higher form. Eight further starting structures for DFT had a new bond or two between the vacancy's anions, or one anion moved into the empty site. One of the first kind gave the lowest form. Also relaxed: the same site from a starting structure with bonded anions, 0.33 eV higher (its largest move is O's 1.53 Å, its shortest new contact is O–O at 1.32 Å and its highest filled level lies about 1.8 eV above the valence band); the same site from the undistorted crystal, 0.35 eV higher (its largest move is O's 1.40 Å, its shortest new contact is O–O at 1.31 Å and its highest filled level lies about 1.9 eV above the valence band); the same site from a starting structure with an anion in the empty site, 1.08 eV higher (its largest move is O's 1.54 Å and its shortest new contact is O–O at 1.44 Å); the same site from a pushed guess, 1.27 eV higher; the same site from a starting structure with an anion in the empty site, 1.33 eV higher."]}, "run_times": {"this_property": ["The learned potential PET-OMat, relaxations of a supercell with a vacancy (107 atoms, 1 defect position): 4.1 min on 16 vCPUs (AMD EPYC).", "r²SCAN relaxation in a fixed cell, 11 runs (4 k-points): from 28 s (107 atoms, 8 steps) to 1.8 min (107 atoms, 22 steps) on 16 vCPUs (AMD EPYC), summing to 13 min.", "r²SCAN single point, 23 runs: from 8 s (18 atoms, 96 k-points) to 2.4 min (107 atoms, 4 k-points, spin-polarised) on 16 vCPUs (AMD EPYC), summing to 20 min.", "r²SCAN single point (18 atoms, 24 k-points): 8 s on 4 vCPUs (AMD EPYC).", "Together these used 9.7 vCPU-hours.", "Its runs, timed or not, include those on the perfect crystal, but not any shared ones behind its element's energy."]}}